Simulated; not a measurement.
{"material": "amorphous SiO₂/largely crystalline HfO₂ with an oxide layer of 50% Ba and 50% Sc", "family": "dipole layers between amorphous silica and largely crystalline hafnia", "design": {"dopant": "Sc", "codopant": "Ba", "share": 50}, "added_cations_1e14_per_cm2": {"Ba": 3.63, "Sc": 3.63}, "method": "Learned potentials made this structure. NEP89 quenched the two films, and PET-MAD relaxed them, and then, with every mass set to 25 u, melted the middle of the stack at 5000 K, held it at 3200 K for 4.5 ps, cooled it to 1400 K in 9 ps and then to 100 K, and relaxed it. r²SCAN at 500 eV (PAW, Γ point, dipole correction) then relaxed it for up to 12 steps, towards 0.12 eV/Å. Atoms tagged 0 stayed where the potentials put them, and those tagged 2 moved as one body. The undoped stacks' and crystalline oxides' values were calculated beforehand in the DFT code, with the same PAW files. A threshold shift is the vacuum step of a blank, which is the same stack with a layer of HfO₂, less this stack's.", "check_against_measurements": "This method missed its check: for six elements, differences between mean shifts were 0.32 V off, where 0.25 was allowed and predicting no change gives 0.44. That supports a large change's direction, and not its size. The other quantities are unchecked. No measured shift was compared for Ba. Measured with Sc alone, in other stacks: −0.05 V for a whole film of its oxide, with fixed charge taken out (Adachi et al., ECS Transactions 11(4), 157, 2007).", "limits": "There is no silicon channel, gate metal or fixed charge, and the layer was put at the interface by hand. The potentials have no explicit long-range electrostatics. PET-MAD's energies favour large dipoles more than r²SCAN's do, so it probably exaggerates differences between layers. The slab's free faces can set its gap. The melt's height is fixed by an assumed volume for each oxide, which the added thickness mostly repeats.", "note": "This is one small glass. Its step scatters from glass to glass by 0.6 to 1.2 V, depending on the layer, so only the mean of many is a prediction. A state's shares are as the DFT code divides it among the atoms, and another division would give other shares.", "zero_of_the_shifts": "The blank only adds HfO₂ to HfO₂, which should shift nothing, yet its vacuum step lies 0.26 ± 0.05 V from that of the stack with no layer, for an unknown cause. So the zero of these shifts is unsure by about that much, and those from the blank were mostly more negative than the measured ones.", "threshold_shift_of_all_cells_V": {"mean": -0.88, "standard_error": 0.081, "cells": 128, "mean_from_the_stack_with_no_layer": -0.615}, "r2SCAN": {"vacuum_step_hafnia_less_silica_eV": -1.102, "slab_gap_eV": 4.303, "highest_filled_state_shares": {"O": 0.95, "Si": 0.01, "Hf": 0.02, "Sc": 0.02, "Ba": 0.01}, "lowest_empty_state_shares": {"O": 0.41, "Si": 0.0, "Hf": 0.57, "Sc": 0.02, "Ba": 0.0}, "threshold_shift_V": -0.491, "largest_force_left_eV_per_angstrom": 0.303, "dopants": {"Ba": {"effective_coordination_number": 5.46, "oxygen_bond_angstrom": 2.751, "share_of_its_oxygens_on_Si": 0.71, "share_of_its_oxygens_on_Hf": 0.29}, "Sc": {"effective_coordination_number": 4.53, "oxygen_bond_angstrom": 2.036, "share_of_its_oxygens_on_Si": 0.53, "share_of_its_oxygens_on_Hf": 0.33}}, "Si_O_Si_bridges": 42, "oxygens_on_one_Si": 12, "O_O_bonds": 0}, "structure_from_the_learned_potentials": {"cell_angstrom": [10.5, 10.5, 29.0], "elements": "O O O Si O Si O Si O O O Si Si O Si O Si O O Si O O O Si Si O O O Si Si O Si O Si O Si O Si O Si O O Si O Si O O O O Si O O O O O O O O O O Si O Si O Si O O O O O Si O O O O O Hf O Hf Hf Hf Hf O O O O Hf O O Hf O O Hf O O Hf O O Hf O O O Hf O O O O Hf O Hf Hf O O O Hf O Hf O Hf O Hf O O Hf O O O O O O O O O O Hf Hf O Hf O Hf O O Hf O Sc Ba O Ba O O Sc Ba O O Ba Sc O O Sc O O O", "tags": "000101100101110000010110110111000110101010011011010010101100001101010001111121112211212122222212221121112121221222111212111222212112112122122112111111111111111111", "positions_angstrom": [[5.747, 2.725, 7.55], [1.735, 3.892, 5.582], [0.318, 4.396, 7.728], [6.113, 3.27, 9.018], [6.294, 5.914, 7.41], [3.844, 3.589, 13.183], [2.166, 3.919, 9.492], [0.259, 4.372, 6.101], [9.318, 0.576, 5.32], [8.538, 4.59, 12.323], [5.131, 6.697, 5.315], [9.803, 8.319, 11.0], [0.918, 4.887, 9.173], [0.002, 1.456, 12.459], [8.843, 1.992, 5.98], [10.344, 5.91, 5.698], [7.461, 5.685, 8.512], [9.013, 8.357, 5.96], [1.593, 8.544, 7.684], [7.024, 8.096, 10.194], [6.5, 4.325, 5.36], [5.918, 8.959, 9.36], [9.9, 9.536, 12.094], [5.953, 2.95, 5.961], [1.77, 7.931, 9.162], [5.826, 8.986, 16.456], [3.918, 0.04, 8.547], [10.44, 4.872, 10.452], [9.908, 5.289, 11.992], [4.39, 8.99, 8.838], [9.634, 3.344, 5.49], [9.035, 6.769, 6.162], [1.346, 0.962, 8.352], [3.501, 3.77, 10.34], [5.272, 2.874, 12.54], [6.416, 5.857, 5.781], [0.688, 8.525, 10.185], [2.049, 9.017, 6.202], [6.281, 2.109, 10.123], [10.226, 0.905, 8.383], [7.028, 6.501, 9.823], [4.352, 7.884, 7.653], [3.193, 3.701, 6.31], [1.599, 6.355, 9.018], [6.298, 8.477, 15.011], [0.735, 9.336, 5.344], [3.197, 8.433, 9.834], [4.314, 4.678, 14.234], [9.304, 1.963, 7.549], [5.192, 1.809, 11.299], [8.743, 6.346, 7.735], [9.842, 10.011, 7.656], [0.442, 5.076, 13.254], [4.4, 3.028, 5.397], [8.56, 8.587, 9.98], [3.531, 5.275, 6.791], [4.883, 4.228, 9.564], [3.427, 4.479, 11.787], [7.236, 1.981, 5.645], [2.794, 10.474, 6.309], [9.833, 9.723, 6.056], [7.792, 6.409, 5.207], [9.429, 0.65, 11.59], [7.882, 0.643, 11.962], [3.943, 6.858, 6.417], [9.807, 0.846, 9.97], [7.516, 4.09, 8.83], [9.721, 6.949, 11.81], [2.828, 7.73, 5.604], [3.059, 2.506, 7.432], [2.815, 0.906, 7.662], [5.0, 0.313, 11.787], [2.247, 0.332, 20.098], [7.29, 5.271, 18.027], [9.418, 5.555, 19.42], [8.081, 7.731, 17.871], [0.498, 5.688, 23.363], [4.017, 2.863, 18.095], [9.089, 3.952, 18.222], [0.528, 1.576, 19.626], [2.249, 8.352, 22.258], [7.497, 5.688, 23.363], [9.626, 9.819, 16.154], [0.48, 3.064, 18.093], [7.498, 6.941, 21.779], [5.679, 0.391, 19.887], [9.247, 8.352, 22.261], [5.679, 2.869, 20.166], [7.495, 4.217, 21.975], [5.744, 3.101, 22.265], [0.496, 9.467, 21.975], [9.246, 4.54, 23.79], [7.498, 0.436, 23.369], [7.495, 1.69, 21.787], [9.342, 0.346, 19.704], [0.497, 0.435, 23.369], [5.752, 9.789, 23.79], [2.247, 4.538, 23.793], [2.351, 4.131, 18.072], [2.261, 2.888, 20.051], [7.5, 9.469, 21.972], [5.854, 8.082, 19.888], [7.557, 6.748, 19.594], [9.369, 4.74, 16.387], [5.742, 1.733, 23.742], [3.816, 8.071, 18.155], [2.245, 6.981, 23.731], [0.441, 6.882, 19.71], [5.747, 6.983, 23.733], [3.996, 5.688, 23.361], [5.695, 4.082, 18.587], [3.994, 4.215, 21.973], [9.245, 9.787, 23.793], [9.248, 1.731, 23.742], [2.218, 9.464, 18.628], [9.21, 8.048, 20.158], [5.577, 9.471, 18.343], [2.244, 1.728, 23.744], [9.364, 9.487, 18.049], [5.744, 4.542, 23.787], [3.94, 1.51, 19.674], [4.162, 5.36, 17.977], [7.448, 10.342, 18.202], [2.245, 3.098, 22.268], [0.497, 6.94, 21.778], [3.997, 6.941, 21.778], [2.249, 9.786, 23.788], [5.736, 5.581, 19.965], [9.249, 6.981, 23.735], [0.575, 8.128, 18.171], [2.247, 8.074, 20.185], [0.497, 1.688, 21.786], [2.069, 5.63, 19.406], [9.188, 7.006, 15.002], [9.245, 3.1, 22.267], [3.977, 6.687, 19.586], [3.994, 1.689, 21.786], [5.75, 8.352, 22.259], [7.402, 2.744, 18.166], [3.999, 0.435, 23.368], [4.002, 9.468, 21.975], [9.238, 2.831, 20.091], [7.53, 1.322, 19.656], [0.497, 4.215, 21.976], [0.412, 6.019, 15.077], [0.374, 2.758, 14.547], [1.134, 7.799, 14.714], [6.367, 5.602, 12.678], [2.76, 2.45, 13.509], [5.127, 8.806, 13.944], [7.988, 6.34, 16.373], [2.34, 0.23, 12.013], [7.617, 9.18, 14.341], [3.708, 2.156, 10.587], [3.656, 6.811, 15.581], [9.787, 8.792, 14.544], [3.866, 0.101, 18.116], [0.732, 0.225, 18.072], [6.511, 9.831, 12.713], [6.44, 6.831, 15.183], [6.653, 8.128, 11.73], [1.768, 4.959, 16.356]]}, "structure_after_r2SCAN": {"cell_angstrom": [10.5, 10.5, 29.0], "elements": "O O O Si O Si O Si O O O Si Si O Si O Si O O Si O O O Si Si O O O Si Si O Si O Si O Si O Si O Si O O Si O Si O O O O Si O O O O O O O O O O Si O Si O Si O O O O O Si O O O O O Hf O Hf Hf Hf Hf O O O O Hf O O Hf O O Hf O O Hf O O Hf O O O Hf O O O O Hf O Hf Hf O O O Hf O Hf O Hf O Hf O O Hf O O O O O O O O O O Hf Hf O Hf O Hf O O Hf O Sc Ba O Ba O O Sc Ba O O Ba Sc O O Sc O O O", "tags": "000101100101110000010110110111000110101010011011010010101100001101010001111121112211212122222212221121112121221222111212111222212112112122122112111111111111111111", "positions_angstrom": [[5.747, 2.725, 7.55], [1.735, 3.892, 5.582], [0.318, 4.396, 7.728], [6.098, 3.3, 9.006], [6.294, 5.914, 7.41], [3.867, 3.791, 13.158], [2.266, 4.09, 9.358], [0.259, 4.372, 6.101], [9.318, 0.576, 5.32], [8.838, 4.542, 12.53], [5.131, 6.697, 5.315], [9.699, 8.342, 10.816], [0.914, 4.907, 9.15], [0.096, 1.15, 12.673], [8.843, 1.992, 5.98], [10.344, 5.91, 5.698], [7.461, 5.685, 8.512], [9.013, 8.357, 5.96], [1.593, 8.544, 7.684], [6.993, 8.089, 10.142], [6.5, 4.325, 5.36], [5.857, 8.953, 9.38], [9.597, 9.493, 11.956], [5.953, 2.95, 5.961], [1.716, 7.992, 9.183], [5.878, 9.445, 16.238], [3.918, 0.04, 8.547], [10.483, 4.73, 10.451], [10.038, 5.373, 11.918], [4.337, 8.987, 8.844], [9.634, 3.344, 5.49], [9.035, 6.769, 6.162], [1.346, 0.962, 8.352], [3.513, 3.874, 10.303], [5.234, 2.98, 12.484], [6.416, 5.857, 5.781], [0.627, 8.66, 10.145], [2.049, 9.017, 6.202], [6.232, 2.136, 10.096], [10.226, 0.905, 8.383], [6.999, 6.481, 9.831], [4.352, 7.884, 7.653], [3.193, 3.701, 6.31], [1.393, 6.441, 9.061], [6.301, 8.922, 14.802], [0.735, 9.336, 5.344], [3.167, 8.392, 9.834], [4.473, 4.936, 14.092], [9.304, 1.963, 7.549], [5.094, 1.914, 11.241], [8.743, 6.346, 7.735], [9.842, 10.011, 7.656], [0.658, 5.49, 13.089], [4.4, 3.028, 5.397], [8.485, 8.603, 9.762], [3.531, 5.275, 6.791], [4.92, 4.306, 9.551], [3.387, 4.596, 11.738], [7.236, 1.981, 5.645], [2.794, 10.474, 6.309], [9.833, 9.723, 6.056], [7.792, 6.409, 5.207], [9.506, 0.681, 11.576], [7.967, 0.957, 11.887], [3.943, 6.858, 6.417], [9.86, 0.913, 9.979], [7.516, 4.09, 8.83], [9.58, 6.907, 11.499], [2.828, 7.73, 5.604], [3.059, 2.506, 7.432], [2.815, 0.906, 7.662], [4.995, 0.412, 11.714], [2.322, 1.002, 19.758], [7.406, 5.927, 17.727], [9.522, 6.226, 19.1], [8.217, 8.379, 17.542], [0.577, 6.369, 23.029], [4.104, 3.522, 17.774], [9.178, 4.608, 17.93], [0.602, 2.229, 19.3], [2.328, 9.033, 21.924], [7.576, 6.37, 23.029], [9.694, 10.536, 15.813], [0.561, 3.71, 17.779], [7.577, 7.622, 21.445], [5.749, 1.056, 19.582], [9.326, 9.033, 21.927], [5.773, 3.533, 19.83], [7.574, 4.898, 21.641], [5.823, 3.782, 21.931], [0.575, 10.148, 21.641], [9.325, 5.222, 23.456], [7.578, 1.117, 23.035], [7.574, 2.371, 21.453], [9.413, 1.017, 19.357], [0.576, 1.116, 23.035], [5.831, 10.47, 23.456], [2.326, 5.22, 23.458], [2.427, 4.772, 17.8], [2.341, 3.561, 19.721], [7.579, 10.151, 21.638], [5.94, 8.747, 19.572], [7.654, 7.422, 19.269], [9.48, 5.363, 16.075], [5.821, 2.414, 23.407], [3.871, 8.721, 17.856], [2.324, 7.662, 23.396], [0.526, 7.564, 19.381], [5.826, 7.665, 23.399], [4.075, 6.369, 23.027], [5.789, 4.746, 18.266], [4.073, 4.896, 21.639], [9.324, 10.468, 23.459], [9.328, 2.412, 23.407], [2.293, 10.128, 18.292], [9.294, 8.724, 19.828], [5.639, 10.124, 18.057], [2.323, 2.41, 23.41], [9.439, 10.162, 17.705], [5.823, 5.224, 23.453], [4.021, 2.173, 19.34], [4.233, 6.008, 17.684], [7.501, 10.993, 17.875], [2.324, 3.779, 21.934], [0.576, 7.621, 21.444], [4.076, 7.622, 21.443], [2.328, 10.467, 23.454], [5.825, 6.247, 19.635], [9.328, 7.663, 23.401], [0.65, 8.792, 17.822], [2.308, 8.756, 19.855], [0.576, 2.369, 21.452], [2.145, 6.3, 19.107], [9.351, 7.616, 14.691], [9.324, 3.782, 21.932], [4.045, 7.345, 19.274], [4.073, 2.37, 21.452], [5.829, 9.033, 21.924], [7.497, 3.398, 17.829], [4.078, 1.117, 23.034], [4.081, 10.149, 21.64], [9.312, 3.498, 19.763], [7.599, 1.984, 19.324], [0.576, 4.896, 21.642], [0.554, 6.631, 14.772], [0.212, 3.114, 14.345], [1.271, 8.496, 14.294], [6.586, 5.623, 12.652], [2.79, 2.714, 13.655], [5.079, 9.23, 13.783], [8.148, 6.962, 16.078], [2.711, 0.05, 12.984], [7.609, 9.631, 14.157], [3.646, 2.266, 10.546], [3.812, 7.173, 15.323], [9.86, 9.443, 14.225], [3.947, 0.764, 17.78], [0.81, 0.892, 17.735], [6.65, 10.063, 12.442], [6.517, 7.281, 14.934], [6.753, 8.199, 11.705], [1.835, 5.663, 16.12]]}, "run_times": ["melt and quench of 2 cells with the learned potential PET-MAD, 64 runs (162 atoms): 1,989 to 7,762 s each on 4 vCPUs (AMD EPYC, Intel Xeon).", "r²SCAN relaxation, 128 runs (162 atoms): 109 to 644 s each on 16 vCPUs (AMD EPYC, Intel Xeon).", "HSE06 single point, 4 runs (162 atoms): 524 to 730 s each on 16 vCPUs (AMD EPYC)."]}